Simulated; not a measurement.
{"formula": "Zr2Pd2InSb", "space_group": "I-42d", "property": "second-order optical susceptibility", "method": {"name": "r²SCAN perturbation theory to third order, for the electrons at low frequency with the ions held", "program": "The DFT code, with our own scripts for the figures over directions", "known_error": "The error of these figures isn't known, since our tests against measurement counted no such run."}, "notes": ["The response has local fields but no excitons, and keeps r²SCAN's own gap, which is about 0.6 eV on its k-mesh, though a mesh can miss the band edges.", "A direction in square brackets is a lattice vector's.", "The values leave out spin–orbit coupling.", "The remaining notes are on the crystal's structure and ground state.", "In an intermetallic compound, boride, carbide or silicide of a transition metal, the gap in r²SCAN can be too wide as well as too narrow."], "caution": "Some of these results are doubtful; see the notes after them.", "structure": {"cell": {"a": 6.351, "c": 12.755}, "sites": [["Zr", "8c", 0, 0, 0.2455], ["Pd", "8d", 0.2559, 0.25, 0.125], ["In", "4a", 0, 0, 0], ["Sb", "4b", 0, 0, 0.5]], "relaxed_in": "r²SCAN", "starting_structure": "a calculated one from the Open Quantum Materials Database"}, "values": {"powder_d_pm_per_V": null, "largest_d_with_pump_and_harmonic_polarised_alike_pm_per_V": null}, "ground_state": {"method": "r²SCAN", "program": "dft", "energy_above_hull_meV_per_atom": 0, "magnetic_order": "none"}, "notes_on_the_results": {"notes": ["This run failed a check, so its figures are only in these notes, as calculated, and aren't given as values. In r²SCAN the least direct gap is only 0.56 eV, under our limit of 0.7 eV, below which a response of third order depends strongly on the gap, and may not be converged.", "d = χ⁽²⁾/2 in pm/V, with x, y and z along a, b and c: d₁₄ = +381, and symmetry gives the rest.", "Kurtz and Perry's root mean square over orientations, as for a powder, is 322 pm/V. With the pump and its harmonic polarised alike, d reaches 440 pm/V, along [221].", "The electrons' refractive index at low frequency is 4.439 for light polarised across c and 4.425 along it. Miller's ratio, the powder's d over the cube of the mean susceptibility of 18.7, is 0.050 pm/V. The run bounds its own numerical error at 0.26 pm/V in an entry of d."]}, "run_times": {"this_property": ["r²SCAN DFPT Raman tensors and χ⁽²⁾ with their ground state (12 atoms, 4×4×4 k-mesh, 9×9×9 k-mesh for the density and further k-points of its own for the field's response): 16 min on 16 vCPUs (AMD EPYC)."]}}